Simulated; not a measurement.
{"formula": "Cs3TlIn2Br6", "space_group": "C2/m", "property": "relaxed structure and formation energy", "method": {"name": "r²SCAN+rVV10", "program": "our DFT code"}, "notes": ["A learned potential took the relaxation's first steps, and DFT finished it. No distortion of lower symmetry was looked for, except any that an order of spins or orbitals brings, so the crystal may be unstable against one.", "The values with spin–orbit coupling rest on a further run, with no atom moved. All the others leave it out. In our tests on six compounds, our DFT code and VASP differed by 0.01 eV per atom on average in the coupling's effect on the formation energy.", "The hull is built from a list of measured and predicted phases of these elements, in the same method. Most of those were relaxed by a learned potential and then loosely by DFT, which in a few left the potential's cell as it was.", "Without spin–orbit coupling, which lowers free atoms of Tl, Pb, Bi and Po, the cohesive energy is too high.", "A label such as Cs1 counts that element's sites, in the structure's order.", "The formation energy is relative to bcc Cs, hcp Tl, fcc In and solid Br₂.", "Our list of phases has no other structure of this formula, so none was compared.", "Without spin–orbit coupling, the gap in r²SCAN+rVV10 of a halide of Tl or Pb is typically about 10% too narrow."], "values": {"formation_energy_eV_per_atom": -1.37, "energy_above_hull_meV_per_atom": 77, "cohesive_energy_eV_per_atom": 2.94, "band_gap_eV": 2.73, "gap_is_direct": false, "least_direct_gap_eV": 2.75, "density_g_per_cm3": 4.43, "volume_Å3_per_atom": 40.96, "magnetic_order": "none", "formation_energy_with_spin_orbit_eV_per_atom": -1.352, "band_gap_with_spin_orbit_eV": 2.66, "least_direct_gap_with_spin_orbit_eV": 2.67, "dimensions_of_bonding": 3, "is_polar": false, "nearest_neighbours_Å": {"In–Br": 3.33, "Tl–Br": 3.34, "Cs–Br": 3.56}, "neighbours": {"Cs1": "6 Br (2 at 3.56 and 4 at 3.57 Å) [CsBr₆ octahedron, angles 87 to 93°]", "Cs2": "6 Br (2 at 3.56 and 4 at 3.57 Å) [CsBr₆ octahedron, angles 87 to 93°]", "Tl": "6 Br at 3.34 Å [TlBr₆ octahedron, angles 85 to 95°]", "In": "6 Br at 3.33 Å [InBr₆ octahedron, angles 85 to 94°]", "Br1": "2 In at 3.33 Å, 1 Tl at 3.34 Å and 3 Cs (1 at 3.56 and 2 at 3.57 Å)", "Br2": "2 In at 3.33 Å, 1 Tl at 3.34 Å and 3 Cs (1 at 3.56 and 2 at 3.57 Å)"}, "lowest_mixture_of_other_formulas": [{"formula": "Cs3InBr6", "space_group": "P4_2/m", "share_of_atoms": 0.556, "formation_energy_eV_per_atom": -1.702, "structure_is_by_analogy": true}, {"formula": "CsBr", "space_group": "Pm-3m", "share_of_atoms": 0.167, "formation_energy_eV_per_atom": -2.06, "structure_is_from": "the Materials Project"}, {"formula": "TlBr", "space_group": "Pm-3m", "share_of_atoms": 0.167, "formation_energy_eV_per_atom": -0.954, "structure_is_from": "the Materials Project"}, {"formula": "In", "share_of_atoms": 0.111}], "energy_above_that_mixture_meV_per_atom": 77}, "structure": {"cell": {"a": 8.484, "b": 14.695, "c": 8.377, "beta": 109.73}, "sites": [["Cs", "2a", 0, 0, 0], ["Cs", "4g", 0, 0.3334, 0], ["Tl", "2d", 0, 0.5, 0.5], ["In", "4h", 0, 0.1667, 0.5], ["Br", "4i", 0.2407, 0, 0.7244], ["Br", "8j", 0.2418, 0.333, 0.7244]], "relaxed_in": "r²SCAN+rVV10", "before_relaxation": {"source": "a calculated one from the Alexandria database", "space_group": "C2/m", "cell": {"a": 8.644, "b": 14.993, "c": 8.588, "beta": 109.62}, "sites": [["Cs", "2a", 0, 0, 0], ["Cs", "4g", 0, 0.3334, 0], ["Tl", "2d", 0, 0.5, 0.5], ["In", "4h", 0, 0.1665, 0.5], ["Br", "4i", 0.2405, 0, 0.7262], ["Br", "8j", 0.2428, 0.3325, 0.7259]]}}, "notes_on_the_results": {"notes": ["Through its 6 Br, Tl shares edges with 6 In. Through its 6 Br, In shares edges with 3 Tl and 3 In. That count leaves out Cs.", "No moments survive from a start with parallel spins.", "The band gap is indirect, from a point near k = (0.1, 0, −0.27) to the zone-boundary point k = (0, 0, 0.5). At their nearest, the two edges' k-points lie 0.22 Å⁻¹ apart. The least direct gap lies at the zone-boundary point k = (0, 0, 0.5). Here k is in the reciprocal axes of the conventional cell."], "on_the_method": {"known_error": "On compounds with a large volume per atom in our tests, it missed measured formation enthalpies by 0.06 eV per atom and volumes by 1.7% on average. Its competing phases and elements may have used any of our builds. Put on one zero, their energies agreed within 0.13 meV per atom in nine of ten, but about one magnetic run in fifty ended in another state."}}, "run_times": {"relaxation_and_ground_state": ["The learned potential PET-MAD, first guess at the structure, which DFT may not use (12 atoms): 11 s on 4 vCPUs (Intel Xeon).", "Our DFT code, r²SCAN+rVV10 single point, 2 runs (12 atoms): 11 s (18 k-points) and 24 s (3×3×3 k-mesh, spin-polarised) on 4 vCPUs (Intel Xeon).", "Our DFT code, r²SCAN+rVV10 relaxation, 2 runs (12 atoms): 16 s (100 k-points, 2 steps) and 19 s (3×3×3 k-mesh, 6 steps) on 16 vCPUs (Intel Xeon).", "Our DFT code, r²SCAN+rVV10 single point with band energies, 3 runs (12 atoms, 3×3×3 k-mesh): from 6 s (bands at 26 k-points) to 17 s (bands at 76 k-points) on 16 vCPUs, summing to 34 s.", "Our DFT code, r²SCAN+rVV10+SOC single point with band energies (12 atoms, 18 k-points, bands at 11 k-points): 14 s on 16 vCPUs (Intel Xeon).", "Together these used 25 vCPU-minutes."]}}